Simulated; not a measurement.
{"formula": "Bi25GaO39", "space_group": "P1", "property": "point defect", "of": {"defect": "Pb on Bi's site", "site": ["Bi", "1a", 0.2458, 0.0747, 0.5759]}, "method": {"name": "r²SCAN supercell at one k-point, searched from several starting structures in PBEsol, relaxed in VASP, given its energies by single points in our DFT code, corrected for its size, and set against HSE06's band edges", "program": "VASP 6.6.1 for the supercells' structures, with our DFT code for their energies, our DFT code for the band edges and the permittivity, and pydefect 0.10.1 for the correction", "known_error": "Twenty-four acceptors' levels were 0.26 eV from measured ones on average, and mostly too deep; formation energies were 0.5 eV off for Schottky and Frenkel pairs, nearly all in halides, and a like calculation of neutral oxygen vacancies was 0.8 eV off. All those tests but the oxygen vacancies' had VASP's energies for the supercells, and not our DFT code's. The cells weren't relaxed again in our DFT code, which would usually change the energies only slightly. A capture's relaxation and emission peak are more sensitive to that."}, "notes": ["Charges from +3 to −1 were calculated, in a supercell of 130 atoms whose images lie 10.2 Å apart. There, at one mean-value k-point, away from Γ, VASP relaxed 15 defect structures with PBEsol, and then, with r²SCAN, the best at each charge that the defect held. A relaxation stops, often at its first step in the second functional, once it is predicted to gain under 4 meV more in the first or 8 meV in the second, and that gain is counted. One that runs out of steps may have up to 50 meV left. The size correction (after Kumagai and Oba) uses a static permittivity of 38 to 48 by axis. Of three sites it is on the one that is lowest at a charge of −1, by 0.26 and 0.28 eV in PBEsol. Its other charges were started only there, and on another site its levels may differ. Of the 25 sites that Bi has, only three were calculated.", "Spin–orbit coupling is left out, and could move a level in the 6p shell of Pb by half an eV or more, though hardly one in its 6s shell.", "But for a few atoms, the crystal's cell is nearly 2 copies of a smaller one. The smaller cell's bands and phonon branches are folded into this one's zone, so a gap may be direct, or a state or mode lie at Γ, only by that folding.", "The remaining notes are on the crystal's structure and ground state.", "With spin–orbit coupling a gap in r²SCAN is usually too narrow, so it needn't be nearer the real one than the gap without."], "caution": "Some of these results are doubtful; see the notes after them.", "values": {"host_band_gap_eV": 3.42, "stable_charges": [2, 0, -1], "further_charges_may_be_stable": true, "transition_levels": [{"charges": "+2/0", "above_valence_band_eV": 0.59, "below_conduction_band_eV": 2.84}, {"charges": "0/-1", "above_valence_band_eV": 0.63, "below_conduction_band_eV": 2.8}], "formation_energy_with_fermi_level_at_valence_band_top_eV": {"+2": 0.1, "+1": 0.78, "0": 1.28, "-1": 1.91}, "formation_energy_with_fermi_level_in_mid_gap_eV": 0.19, "growth_for_these_energies": {"favours_the_defect": "most", "chemical_potentials_from_elements_at_0_K_eV": {"Pb": -1.4, "Bi": -1.56}, "in_equilibrium_with": ["O₂ gas at 1000 K and 1 bar", "solid Bi₂O₃ from the Materials Project", "solid PbO from the Materials Project"]}, "unpaired_electrons": {"+2": 1, "0": 1, "-1": 0}, "capture_of_a_carrier": {"charge_before": 0, "captures": "electron", "zero_phonon_line_eV": 2.8, "relaxation_energy_eV": null, "mean_phonon_energy_meV": null, "huang_rhys_factor": null, "classical_barrier_to_nonradiative_capture_eV": null, "emission_peak_if_radiative_eV": null, "emission_width_at_300_K_eV": null}}, "structure": {"cell": {"a": 8.879, "b": 8.917, "c": 14.404, "alpha": 90.49, "beta": 90.35, "gamma": 109.78}, "sites": [["Bi", "1a", 0, 0, 0], ["Bi", "1a", -0.0093, 0.3274, 0.5182], ["Bi", "1a", 0.0312, 0.6745, 0.6737], ["Bi", "1a", 0.094, 0.6238, 0.9245], ["Bi", "1a", 0.1637, 0.8296, 0.1884], ["Bi", "1a", 0.2048, 0.1954, 0.3286], ["Bi", "1a", 0.2458, 0.0747, 0.5759], ["Bi", "1a", 0.2575, 0.734, 0.435], ["Bi", "1a", 0.2844, 0.4213, 0.7579], ["Bi", "1a", 0.3459, 0.0473, 0.8391], ["Bi", "1a", 0.3502, 0.3806, 0.0089], ["Bi", "1a", 0.4443, 0.594, 0.237], ["Bi", "1a", 0.4908, 0.8289, 0.6709], ["Bi", "1a", 0.4948, 0.4823, 0.5016], ["Bi", "1a", 0.5032, 0.8379, 0.0175], ["Bi", "1a", 0.5411, 0.1866, 0.167], ["Bi", "1a", 0.593, 0.1214, 0.4161], ["Bi", "1a", 0.6543, 0.3284, 0.6891], ["Bi", "1a", 0.7102, 0.6765, 0.8521], ["Bi", "1a", 0.7547, 0.257, 0.9379], ["Bi", "1a", 0.7982, 0.9295, 0.247], ["Bi", "1a", 0.8206, 0.867, 0.5095], ["Bi", "1a", 0.8438, 0.5477, 0.3373], ["Bi", "1a", 0.9154, 0.0828, 0.7451], ["Bi", "1a", 0.9961, 0.3606, 0.1574], ["Ga", "1a", 0.7668, 0.6047, 0.0902], ["O", "1a", 0.0086, 0.1058, 0.2107], ["O", "1a", 0.0166, 0.6088, 0.4567], ["O", "1a", 0.09, 0.3192, 0.0326], ["O", "1a", 0.1558, 1.0021, 0.7067], ["O", "1a", 0.1846, 0.6669, 0.7815], ["O", "1a", 0.1971, 0.1494, 0.9042], ["O", "1a", 0.211, 0.6635, 0.2725], ["O", "1a", 0.2583, 0.7239, 0.5929], ["O", "1a", 0.2652, 0.8326, 0.9738], ["O", "1a", 0.274, 0.3154, 0.5927], ["O", "1a", 0.2945, 0.357, 0.2209], ["O", "1a", 0.3094, 0.035, 0.2794], ["O", "1a", 0.3195, 0.5284, 0.4202], ["O", "1a", 0.3334, 0.5278, 0.9015], ["O", "1a", 0.3853, 0.6059, 0.0924], ["O", "1a", 0.4484, 0.2858, 0.4044], ["O", "1a", 0.4572, 0.2952, 0.7886], ["O", "1a", 0.4773, 0.9274, 0.148], ["O", "1a", 0.4813, 0.0995, 0.604], ["O", "1a", 0.4893, 0.5909, 0.7082], ["O", "1a", 0.52, 0.1123, 0.9623], ["O", "1a", 0.5749, 0.8025, 0.537], ["O", "1a", 0.652, 0.5077, 0.1947], ["O", "1a", 0.6656, 0.5053, 0.9823], ["O", "1a", 0.6897, 0.6434, 0.404], ["O", "1a", 0.688, 0.1842, 0.2799], ["O", "1a", 0.7022, 0.1613, 0.7723], ["O", "1a", 0.7578, 0.3299, 0.4711], ["O", "1a", 0.7689, 0.2241, 0.0926], ["O", "1a", 0.7829, 0.819, 0.0941], ["O", "1a", 0.7695, 0.8501, 0.7222], ["O", "1a", 0.8127, 0.5292, 0.7844], ["O", "1a", 0.8247, 0.0418, 0.919], ["O", "1a", 0.8202, 0.0214, 0.4028], ["O", "1a", 0.8837, 0.0989, 0.5922], ["O", "1a", 0.9582, 0.7959, 0.2854], ["O", "1a", 0.9575, 0.7942, 0.9038], ["O", "1a", 0.9662, 0.4203, 0.6475], ["O", "1a", 0.972, 0.5912, 0.0987]], "relaxed_in": "r²SCAN", "starting_structure": "a calculated one from the Materials Project"}, "ground_state": {"method": "r²SCAN", "program": "our DFT code", "energy_above_hull_meV_per_atom": 3, "magnetic_order": "none"}, "notes_on_the_results": {"notes": ["Aligned by the mean electrostatic potential, HSE06's valence-band top lies 0.49 eV below r²SCAN's, and its conduction-band bottom 0.19 eV above r²SCAN's, whose gap is 2.74 eV with the supercell's settings. These values leave out spin–orbit coupling, which narrows the ground state's gap by 0.26 eV. Unless it is said below, a deep level stays put while those edges move, so its depth changes by that edge's shift.", "The formation energies and levels are from single points in our DFT code with r²SCAN, at the same k-point, on the structures that VASP relaxed: the perfect cell's and the defect's at charges of +2, +1, 0 and −1, and also as the trapped hole distorts it. The elements' energies are our DFT code's too, as the chemical potentials are. The structures, the spins, the orbitals that decide which states count and the relaxation that follows a capture are VASP's. So are r²SCAN's own gap and band edges above, and the energy by which the perfect crystal traps a carrier, which therefore compares only roughly with the energies here.", "The level (+2/0) takes more than one electron at once, but there the charge +1 lies 0.09 eV higher, so near that a negative U isn't shown.", "At a charge of −1, it has 3 O at 2.22 Å, where Bi had 3 O at 2.07 Å. At a charge of 0, with one unpaired electron and 42% of the atoms' spin on three O, it has 3 O at 2.18 Å, where Bi had 3 O at 2.07 Å. At a charge of +2, with one unpaired electron and 64% of the atoms' spin on two O, it has 4 O at 2.13 to 2.55 Å, where Bi had 3 O at 2.07 Å, and lies 0.7 Å off the site, and one O atom has moved 1.2 Å off its site, and two O have formed a bond of 1.42 Å.", "These energies put the crystal 3 meV per atom above its competing phases of other formulas, which is within the functional's error, so it is taken as level with them, which narrows the chemical potentials' range or fixes them.", "At a charge of 0 the defect can capture an electron from the conduction-band bottom, which frees 2.80 eV. The energy that the atoms then give to phonons is too sensitive to the small forces that were left on the initial structure, so it isn't given, and nor is what follows from it. Any error in HSE06's gap passes into these energies.", "O₂ is taken as no richer than at 1000 K and 1 bar, and all else is at 0 K. With the Fermi level less than 1.52 eV below the conduction-band bottom its energy is below zero, so it would form until it had pushed the Fermi level back.", "By this method, the last hole at a charge of +2 is bound hardly more deeply, if at all, than one that traps itself in the perfect crystal, which gains 0.43 eV with its self-interaction avoided. So it may belong or pass to the host, and that charge may not be stable. Only the nearest neighbours are listed, so longer bonds may be left out. In such a compound of Bi, HSE06's gap may be too wide as well as too narrow, and the levels' depths err with it. The edges' error also passes into the formation energies of charged states, and of those with a shallow or localised carrier.", "The remaining notes are on the crystal's structure and ground state.", "The ground state's band edges weren't searched for again with spin–orbit coupling, so its gap with that may be too wide.", "Without spin–orbit coupling, a wide gap in r²SCAN of an oxide of Bi is typically within about 10% of the measured edge of absorption."]}, "run_times": {"this_property": ["Our DFT code, r²SCAN single point (65 atoms, 12 k-points): 31 s on 16 vCPUs (AMD EPYC).", "Our DFT code, HSE06 single point with band energies (65 atoms, 6 k-points, bands at 1 k-point): 9.2 min on 32 vCPUs (AMD EPYC).", "Our DFT code, r²SCAN single point with band energies (65 atoms, 18 k-points, bands at 4 k-points): 32 s on 16 vCPUs (AMD EPYC).", "Our DFT code, r²SCAN DFPT Γ-point phonons, permittivity and Born charges with their ground state (65 atoms, 18 k-points, further k-points of its own for the field's response): 2.3 h on 16 vCPUs (AMD EPYC).", "pydefect, finite-size charge corrections, 22 runs: 2 to 12 s each on 4 vCPUs (AMD EPYC), summing to 83 s.", "Our DFT code, r²SCAN single point, 6 runs (130 atoms, 1 k-point): from 61 s to 6.7 min (spin-polarised) on 4 vCPUs (Intel Xeon), summing to 24 min.", "Our DFT code, r²SCAN single point with band energies (65 atoms, 18 k-points, bands at 12 k-points): 7.5 min on 4 vCPUs (Intel Xeon).", "Its runs, timed or not, include those on the perfect crystal, and any on an element, but not those behind its hull of competing phases."]}}